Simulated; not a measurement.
{"title": "On CaF₂(111), one Ca atom takes 2 H in exchange for the surface's halide", "sort": "ligand exchange", "process": "A model of a step in thermal atomic layer etching. Materials and reagents are varied systematically, so this pair needn't be a known or workable etch.", "surface": "CaF₂(111). The reacting atom is one of the top Ca atoms, chosen for its low coordination. It starts with 7 F as neighbours, of which no F is terminal.", "notation": "Each energy is that of its equation's right side less the left, so it's negative where energy is released. What isn't in square brackets is a gas.", "series": [{"series": "On fluorides and fluorinated surfaces, a metal atom takes 2 H in exchange for the surface's halide", "what_changes": "the surface", "here": "CaF₂(111)"}, {"series": "On the (111) face of a fluorite difluoride, a metal atom takes 2 H in exchange for the surface's halide", "what_changes": "the compound", "here": "CaF₂"}, {"series": "On CaF₂(111), one Ca atom takes 2 of an anionic ligand in exchange for the surface's halide", "what_changes": "the ligand", "here": "H"}, {"series": "On CaF₂(111), one Ca atom takes one H after another", "what_changes": "their number", "here": 2}, {"series": "On fluorides and fluorinated surfaces, a metal atom takes as many H as its valence", "what_changes": "the surface", "here": "CaF₂(111)"}], "method": {"slab": "The slab was cut from the crystal, at r²SCAN+rVV10's lattice, as a stoichiometric and nonpolar one whose ending the learned potential PET-MAD chose. Both its sides were relaxed in r²SCAN+rVV10 before its lowest atoms were held. For this record DFT relaxed all but the 24 held atoms of the slab's 108 (Ca₃₆F₇₂), in a periodic cell of 13.27 by 13.27 Å at 60° (1.52 nm²) that is 27.5 Å high.", "dft": "Plane-wave PAW DFT in our DFT code, with a cutoff of 570 eV (around which the plane waves fade out), the Γ point alone, Gaussian smearing of 0.02 eV and a dipole correction. Each gas is one molecule in a box, at the same cutoff. Structures were converged on r²SCAN+rVV10's own forces, to 0.03 eV/Å unless a doubt says otherwise, by our optimiser, in which a learned potential only chooses the next point. Each energy is then a single point with a search for lower electronic states, magnetic ones included. The values in HSE06-D3(BJ), rev-vdW-DF2, RPBE and ωB97M-V are such single points on r²SCAN+rVV10's structures, and not those methods' own minima or saddles. RPBE has no dispersion term, so can put a state that dispersion binds, as it does a large adsorbed molecule, far too high.", "search": "Each changed surface was searched with the potential PET-MAD-S 1.6, learned from r²SCAN without spin, with D3(BJ) added, in 144 to 480 relaxations from random starts, short hot dynamics, ligands placed anew and hops of anions. Only forms in which every ligand is whole and bonded to the reacting atom, and no other metal atom has moved by over 1.6 Å, were counted. Those counts include a deeper search, from new starts and with more moves of anions, for the surface with 2 H on its Ca atom and 2 F fewer and the surface without its Ca atom and 2 F. The vacancy was also searched without the limit on moves, which gained 0.1 eV at most. Molecules' shapes and spins were searched with the learned potential OrbMol-v2. DFT relaxed the lowest one or few of each, and its own lowest is given. A lower form may exist.", "crystal": "The bulk crystal is CaF₂ in the space group Fm-3m, relaxed in r²SCAN+rVV10, with a 7×7×7 mesh of k-points."}, "known_errors": ["This sort missed our check against the temperatures at which chlorosilanes and TiCl₄ begin to etch fluoride powders, which tests only an order. Over 17 cases, the energy of an atom's whole removal from one flat face in r²SCAN+rVV10 put 28 of 38 like pairs (74%) in the measured order, where the mark was 75% and chance gives 50%. Those cases rest on seven slabs, and no other ligand or sort of surface was tested.", "A search with twice the effort and another seed led DFT to a form of one of the changed surfaces over 0.1 eV lower in 11 of 46 repeated cases (by up to 1.33 eV). Those repeats were made without any deeper search. On halides, slabs with 1.5 to 2.1 times the atoms changed 12 cases' energies by 0.076 eV on average (2.1% of their mean size), and by at most 0.22. VASP, on the same structures and where it found the same total moments, changed 26 cases' energies by 0.035 eV on average (1.3% of their mean size), and by at most 0.18. A finer k-mesh changed 24 cases' energies by 0.007 eV on average (0.2% of their mean size), and by at most 0.08.", "With two or more ligands on the atom, one search alone can miss a far lower form. ", "Molecules and crystals passed our check of the changes between like cases, against measured or tabulated enthalpies, which include the vibrations that these energies lack. r²SCAN+rVV10's mean errors, with their shares of the enthalpies' mean size, were 0.17 eV (5%) for 19 sublimations of halides, 0.10 eV (9%) for 13 gaseous dimers and adducts, 0.31 eV (33%) for 9 gas reactions that each exchange two to four F for Cl (half of it from InF₃ alone) and 0.33 eV (35%) for 4 reactions that form gaseous acetylacetonates. In the first two groups its values mostly lie above the enthalpies. On r²SCAN+rVV10's structures the four shares were 4, 8, 50 and 52% in HSE06-D3(BJ); 11, 10, 39 and 46% in rev-vdW-DF2; 43, 42, 41 and 53% in RPBE; 4, 5, 35 and 24% in ωB97M-V.", "Energies are electronic ones, extrapolated to no smearing, with no zero-point, thermal or entropy terms and no spin–orbit coupling. They hold for this slab and coverage, and the slab's size wasn't varied for this case.", "These are differences between minima. No barrier was calculated, nor any decomposition of the ligands, and each gas is the one written molecule, though some would condense or form larger ones."], "values": [{"quantity": "energy to take up the last ligand from its acid", "definition": "[the surface with 1 H on its Ca atom and 1 F fewer] + H₂ → [the surface with 2 H on its Ca atom and 2 F fewer] + HF", "eV": {"r²SCAN+rVV10": 2.55, "HSE06-D3(BJ)": 2.33, "rev-vdW-DF2": 2.47, "RPBE": 2.31, "ωB97M-V": 2.43}, "agreement": "The 4 methods with dispersion agree on the sign, and span 0.22 eV, or 9% of r²SCAN+rVV10's value. RPBE, without dispersion, has the same sign as r²SCAN+rVV10."}, {"quantity": "energy for the atom to leave with its ligands", "definition": "[the surface with 2 H on its Ca atom and 2 F fewer] → [the surface without its Ca atom and 2 F] + CaH₂", "eV": {"r²SCAN+rVV10": 6.15, "HSE06-D3(BJ)": 6.11, "rev-vdW-DF2": 5.63, "RPBE": 4.6, "ωB97M-V": 6.15}, "agreement": "The 4 methods with dispersion agree on the sign, and span 0.52 eV, or 8% of r²SCAN+rVV10's value. RPBE, without dispersion, has the same sign as r²SCAN+rVV10."}, {"quantity": "energy for the atom to leave as its plain halide", "definition": "[the starting surface] → [the surface without its Ca atom and 2 F] + CaF₂", "eV": {"r²SCAN+rVV10": 6.55, "HSE06-D3(BJ)": 6.46, "rev-vdW-DF2": 5.92, "RPBE": 4.75, "ωB97M-V": 6.66}, "agreement": "The 4 methods with dispersion agree on the sign, and span 0.74 eV, or 11% of r²SCAN+rVV10's value. RPBE, without dispersion, has the same sign as r²SCAN+rVV10."}, {"quantity": "energy of the whole removal from this site", "definition": "[the starting surface] + 2 H₂ → [the surface without its Ca atom and 2 F] + CaH₂ + 2 HF", "eV": {"r²SCAN+rVV10": 11.24, "HSE06-D3(BJ)": 10.77, "rev-vdW-DF2": 10.55, "RPBE": 9.21, "ωB97M-V": 10.99}, "agreement": "The 4 methods with dispersion agree on the sign, and span 0.69 eV, or 6% of r²SCAN+rVV10's value. RPBE, without dispersion, has the same sign as r²SCAN+rVV10."}, {"quantity": "energy of the whole removal from the bulk crystal", "definition": "[one Ca atom's share of the bulk crystal] + 2 H₂ → CaH₂ + 2 HF", "eV": {"r²SCAN+rVV10": 9.3, "HSE06-D3(BJ)": 8.88, "rev-vdW-DF2": 8.76, "RPBE": 7.65, "ωB97M-V": 8.93}, "agreement": "The 4 methods with dispersion agree on the sign, and span 0.54 eV, or 6% of r²SCAN+rVV10's value. RPBE, without dispersion, has the same sign as r²SCAN+rVV10."}, {"quantity": "energy to take up the last ligand from another reagent", "definition": "[the surface with 1 H on its Ca atom and 1 F fewer] + SiH₄ → [the surface with 2 H on its Ca atom and 2 F fewer] + SiH₃F", "eV": {"r²SCAN+rVV10": 1.39, "HSE06-D3(BJ)": 1.33, "rev-vdW-DF2": 1.36, "RPBE": 1.33, "ωB97M-V": 1.32}, "agreement": "The 4 methods with dispersion agree on the sign, and span 0.07 eV, or 5% of r²SCAN+rVV10's value. RPBE, without dispersion, has the same sign as r²SCAN+rVV10."}, {"quantity": "energy of the whole removal from this site by that reagent", "definition": "[the starting surface] + 2 SiH₄ → [the surface without its Ca atom and 2 F] + CaH₂ + 2 SiH₃F", "eV": {"r²SCAN+rVV10": 8.92, "HSE06-D3(BJ)": 8.77, "rev-vdW-DF2": 8.35, "RPBE": 7.26, "ωB97M-V": 8.78}, "agreement": "The 4 methods with dispersion agree on the sign, and span 0.57 eV, or 6% of r²SCAN+rVV10's value. RPBE, without dispersion, has the same sign as r²SCAN+rVV10."}], "notes": ["In the search for the surface with 1 H on its Ca atom and 1 F fewer, the learned potential met a form 0.47 eV below its own lowest, in which a ligand broke up or bonded to another atom than a metal's, and which DFT didn't calculate. That potential is unreliable where electrons pass to such a metal: it put a hydride on ZrF₄ 2.2 eV lower with its H moved to an F, which in r²SCAN+rVV10 is 2.7 eV higher.", "In the search for the surface with 2 H on its Ca atom and 2 F fewer, the learned potential met a form 2.31 eV below its own lowest, in which a ligand broke up or bonded to another atom than a metal's, and which DFT didn't calculate. That potential is unreliable where electrons pass to such a metal: it put a hydride on ZrF₄ 2.2 eV lower with its H moved to an F, which in r²SCAN+rVV10 is 2.7 eV higher.", "With 2 H, a form with a ligand on a neighbouring atom may lie lower."], "states": {"about": "All of these are r²SCAN+rVV10's, unless a key names another method. An atom's number is its place in the cell, and a bonded neighbour is any atom within about 1.3 times the sum of the covalent radii. A slab's gap and edges are those of the whole thin slab at its k-points, surface states and underside included, so they aren't the material's own. Where a molecule has no bound empty level, its LUMO is a state of its box. The dipole is the whole cell's, and is positive where its positive end is on top. Numbers differ from state to state. Positions are those of the reacting atom, its ligands and their bonded neighbours, or of the atoms around a vacancy, with the vacuum along +z.", "each": [{"state": "the starting surface", "formula": "Ca₃₆F₇₂", "bonded_neighbours_Å": {"Ca16": "F64 2.33, F96 2.35, F65 2.35, F86 2.35, F84 2.35, F67 2.35, F87 2.35"}, "bonds_that_tie_it_to_the_surface_Å": {"Ca16": [2.33, 2.35, 2.35, 2.35, 2.35, 2.35, 2.35]}, "bader_charges_e": {"Ca16": 1.7}, "gap_eV": {"r²SCAN+rVV10": 7.54, "HSE06-D3(BJ)": 8.63}, "band_edges_from_the_vacuum_eV": {"r²SCAN+rVV10": {"highest_filled": -8.5, "lowest_empty": -0.96}, "HSE06-D3(BJ)": {"highest_filled": -9.56, "lowest_empty": -0.93}}, "dipole_e_Å": 0.03, "positions_Å": "Ca16 9.95 9.58 13.05; F64 9.95 9.58 10.71; F65 7.74 9.58 12.25; F67 11.06 7.66 12.26; F84 11.06 11.49 12.26; F86 8.85 7.66 13.84; F87 12.16 9.58 13.84; F96 8.85 11.49 13.85"}, {"state": "the surface with 1 H on its Ca atom and 1 F fewer", "formula": "Ca₃₆HF₇₁", "other_starts_relaxed_by_dft_lie_higher_by_eV": [0.1], "bonded_neighbours_Å": {"Ca16": "F64 2.33, F84 2.34, F95 2.34, F86 2.34, F65 2.35, F67 2.35, H108 2.42"}, "bonds_that_tie_it_to_the_surface_Å": {"Ca16": [2.33, 2.34, 2.34, 2.34, 2.35, 2.35]}, "ligands'_bonds_to_metal_atoms_Å": ["H: H108–Ca16 2.42, H108–Ca22 2.42, H108–Ca31 2.42"], "rise_from_its_starting_place_Å": 0.0, "bader_charges_e": {"Ca16": 1.68, "H108": -0.77}, "gap_eV": {"r²SCAN+rVV10": 4.95, "HSE06-D3(BJ)": 5.5}, "dipole_e_Å": -0.04}, {"state": "the surface with 2 H on its Ca atom and 2 F fewer", "formula": "Ca₃₆H₂F₇₀", "other_starts_relaxed_by_dft_lie_higher_by_eV": [0.09, 0.09, 0.19], "bonded_neighbours_Å": {"Ca16": "F86 2.33, F84 2.33, F64 2.34, F67 2.34, F65 2.35, H108 2.41, H107 2.41"}, "bonds_that_tie_it_to_the_surface_Å": {"Ca16": [2.33, 2.33, 2.34, 2.34, 2.35]}, "ligands'_bonds_to_metal_atoms_Å": ["H: H107–Ca16 2.41, H107–Ca22 2.41, H107–Ca31 2.42", "H: H108–Ca16 2.41, H108–Ca33 2.41, H108–Ca36 2.42"], "rise_from_its_starting_place_Å": 0.0, "bader_charges_e": {"Ca16": 1.65, "H107": -0.77, "H108": -0.77, "sum over the ligands": -1.53}, "gap_eV": {"r²SCAN+rVV10": 4.91, "HSE06-D3(BJ)": 5.44}, "band_edges_from_the_vacuum_eV": {"r²SCAN+rVV10": {"highest_filled": -5.94, "lowest_empty": -1.03}, "HSE06-D3(BJ)": {"highest_filled": -6.45, "lowest_empty": -1.01}}, "dipole_e_Å": -0.1, "positions_Å": "Ca16 9.98 9.58 13.05; Ca22 9.97 5.72 13.05; Ca31 6.61 7.66 13.05; Ca33 9.97 13.43 13.05; Ca36 6.61 11.49 13.05; F64 9.96 9.57 10.72; F65 7.76 9.57 12.28; F67 11.04 7.65 12.27; F84 11.04 11.50 12.27; F86 12.18 9.57 13.83; H107 8.85 7.64 13.96; H108 8.85 11.51 13.96"}, {"state": "H₂", "formula": "H₂", "bonded_neighbours_Å": {"H1": "H2 0.74"}, "bader_charges_e": {"H1": 0.0, "H2": 0.0}}, {"state": "HF", "formula": "HF", "bonded_neighbours_Å": {"H1": "F2 0.92"}, "bader_charges_e": {"H1": 0.72, "F2": -0.72}}, {"state": "the surface without its Ca atom and 2 F", "formula": "Ca₃₅F₇₀", "other_starts_relaxed_by_dft_lie_higher_by_eV": [0.26, 0.45], "bonded_neighbours_Å": {"F64": "Ca30 2.25, Ca35 2.25, Ca14 2.38", "F63": "Ca14 2.24, Ca31 2.25, Ca15 2.25", "F66": "Ca21 2.21, Ca23 2.29, Ca15 2.33", "F83": "Ca32 2.21, Ca33 2.29, Ca31 2.33", "F93": "Ca33 2.21, Ca23 2.21", "Ca23": "F93 2.21, F66 2.29, F84 2.37, F37 2.38, F44 2.39, F48 2.43, F86 2.49", "Ca33": "F93 2.21, F83 2.29, F85 2.37, F72 2.38, F44 2.39, F70 2.43, F92 2.49", "Ca35": "F71 2.22, F64 2.25, F74 2.26, F87 2.30, F78 2.31, F90 2.33"}, "gap_eV": {"r²SCAN+rVV10": 6.36, "HSE06-D3(BJ)": 7.39}, "dipole_e_Å": 0.2, "positions_Å": "Ca23 -0.04 7.70 13.10; Ca33 -0.04 11.45 13.10; Ca35 6.43 11.42 12.96; F63 9.95 9.58 10.56; F64 7.56 9.57 12.35; F66 -2.18 7.48 12.32; F83 -2.18 11.68 12.31; F93 -0.58 9.58 14.14"}, {"state": "CaH₂", "formula": "CaH₂", "bonded_neighbours_Å": {"Ca1": "H3 2.01, H2 2.01"}, "bader_charges_e": {"Ca1": 1.54, "H2": -0.77, "H3": -0.77}, "homo_lumo_gap_eV": {"r²SCAN+rVV10": 3.2, "HSE06-D3(BJ)": 3.43}, "positions_Å": "Ca1 8.19 7.77 8.60; H2 9.29 6.97 7.12; H3 6.67 9.08 8.74"}, {"state": "CaF₂", "formula": "CaF₂", "bonded_neighbours_Å": {"Ca1": "F3 1.98, F2 1.98"}, "bader_charges_e": {"Ca1": 1.65, "F3": -0.82}}, {"state": "SiH₄", "formula": "SiH₄", "bonded_neighbours_Å": {"Si1": "H2 1.48, H4 1.48, H3 1.48, H5 1.48"}, "bader_charges_e": {"Si1": 2.77, "H5": -0.69}}, {"state": "SiH₃F", "formula": "SiH₃F", "bonded_neighbours_Å": {"Si1": "H3 1.48, H2 1.48, H4 1.48, F5 1.60"}, "bader_charges_e": {"Si1": 2.96, "H4": -0.7, "F5": -0.87}}]}, "run_times": ["r²SCAN+rVV10 relaxation in our DFT code, with the learned potential PET-MAD choosing the steps, 13 runs (105 to 108 atoms): 29 to 121 s each on 16 vCPUs (AMD EPYC, Intel Xeon).", "r²SCAN+rVV10 single point in our DFT code, with a search for lower electronic states, 13 runs (105 to 108 atoms): 48 to 166 s each on 16 vCPUs (AMD EPYC, Intel Xeon, Intel Xeon 6975P-C).", "search for low forms with the learned potential PET-MAD and D3(BJ), 7 runs (105 to 108 atoms): 1,317 to 3,940 s each on 16 vCPUs (AMD EPYC).", "search for low forms with the learned potential PET-MAD and D3(BJ) (108 atoms): 2,636 s on 32 vCPUs (AMD EPYC).", "rev-vdW-DF2 single point in our DFT code, with a search for lower electronic states, 5 runs (105 to 108 atoms): 33 to 101 s each on 16 vCPUs (AMD EPYC, AMD EPYC 9755, Intel Xeon).", "RPBE single point in our DFT code, with a search for lower electronic states, 5 runs (105 to 108 atoms): 28 to 77 s each on 16 vCPUs (AMD EPYC, Intel Xeon).", "HSE06-D3(BJ) single point in our DFT code, with a search for lower electronic states, 2 runs (108 atoms): 13 to 15 s each on one H100.", "ωB97M-V single point in our DFT code, with a search for lower electronic states, 3 runs (105 to 108 atoms): 31 to 35 s each on one H200.", "ωB97M-V single point in our DFT code, with a search for lower electronic states (108 atoms): 40 s on one H100.", "HSE06-D3(BJ) single point in our DFT code, with a search for lower electronic states (108 atoms): 406 s on 16 vCPUs (AMD EPYC 9755).", "ωB97M-V single point in our DFT code, with a search for lower electronic states (108 atoms): 1,723 s on 16 vCPUs (Intel Xeon 6975P-C).", "search for a molecule's low forms with the learned potential OrbMol-v2, 6 runs (2 to 5 atoms): 8 to 16 s each on 8 vCPUs (AMD EPYC, Intel Xeon).", "r²SCAN+rVV10 relaxation of a molecule in our DFT code, with the learned potential OrbMol-v2 choosing the steps, 6 runs (2 to 5 atoms): 10 to 37 s each on 16 vCPUs (AMD EPYC).", "r²SCAN+rVV10 single point of a molecule in our DFT code, with a search for lower electronic states, 6 runs (2 to 5 atoms): 32 to 86 s each on 8 vCPUs (AMD EPYC, AMD EPYC 9755).", "rev-vdW-DF2 single point of a molecule in our DFT code, with a search for lower electronic states, 6 runs (2 to 5 atoms): 16 to 39 s each on 8 vCPUs (AMD EPYC, AMD EPYC 9755).", "RPBE single point of a molecule in our DFT code, with a search for lower electronic states, 6 runs (2 to 5 atoms): 8 to 13 s each on 8 vCPUs (AMD EPYC, AMD EPYC 9755).", "HSE06-D3(BJ) single point of a molecule in our DFT code, with a search for lower electronic states, 6 runs (2 to 5 atoms): 19 to 42 s each on 8 vCPUs (AMD EPYC, AMD EPYC 9755).", "ωB97M-V single point of a molecule in our DFT code, with a search for lower electronic states, 6 runs (2 to 5 atoms): 57 to 215 s each on 8 vCPUs (AMD EPYC, AMD EPYC 9755).", "HSE06-D3(BJ) single point in our DFT code, with a search for lower electronic states, 2 runs (105 atoms): 15 to 19 s each on one H200.", "r²SCAN+rVV10 single point of the bulk crystal in our DFT code, with a search for lower electronic states (3 atoms): 4 s on 16 vCPUs (AMD EPYC).", "rev-vdW-DF2 single point of the bulk crystal in our DFT code, with a search for lower electronic states (3 atoms): 3 s on 16 vCPUs (AMD EPYC).", "RPBE single point of the bulk crystal in our DFT code, with a search for lower electronic states (3 atoms): 4 s on 16 vCPUs (AMD EPYC).", "HSE06-D3(BJ) single point of the bulk crystal in our DFT code, with a search for lower electronic states (3 atoms): 34 s on 16 vCPUs (AMD EPYC).", "ωB97M-V single point of the bulk crystal in our DFT code, with a search for lower electronic states (3 atoms): 17 s on one H200."]}